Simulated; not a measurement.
{"formula": "Ag2CdGeTe4", "space_group": "I-4", "property": "Seebeck coefficient against doping and temperature", "of": {"carriers": "holes"}, "method": {"name": "Boltzmann equation at a constant relaxation time, on HSE06's bands with spin–orbit coupling, as our own script fitted them to its levels and r²SCAN's", "program": "The DFT code and BoltzTraP2 26.3.1", "known_error": "In our tests on 16 doped crystals with gaps under 1 eV in r²SCAN, it missed 66 measured coefficients by 20 μV/K in the median, and nine in ten by under 70."}, "notes": ["BoltzTraP2 interpolated the bands from 218 k-points that symmetry leaves distinct, and misses further points near the edges by about 1 meV.", "Each mass is that of one parabolic band with as many holes and the same conductivity or Seebeck coefficient. Those are of the holes alone, and count the undoped crystal's own among them.", "The values without an axis are for grains of all orientations side by side.", "While one sign of carrier conducts, the coefficient depends on how the relaxation time changes with energy, and not on its length. The second set of values has scattering in proportion to the density of states, which in doped crystals missed measurements by more, nearly always falling short, and sometimes had the wrong sign.", "The highest power factor is sought among the dopings of 10¹⁷ to 10²¹ per cm³ that give the coefficient the carriers' own sign, and leave the Fermi level within 0.5 eV of the gap.", "Doping only moves the Fermi level in the static crystal's bands, which is crude at 10²¹ per cm³. Phonon drag and polarons are left out, and whether the crystal can be so doped or so heated isn't calculated.", "The remaining notes are on the crystal's structure and ground state.", "The ground state's two gaps alone don't show whether spin–orbit coupling has inverted the bands.", "r²SCAN+rVV10 puts Cu's and Ag's filled d levels too high, so such a compound's gap is typically 0.6 to 1.1 eV too narrow, and can close.", "With spin–orbit coupling a gap in r²SCAN+rVV10 is usually too narrow, unless the bands are inverted, so it needn't be nearer the real one than the gap without."], "caution": "Some of these results are doubtful; see the notes after them.", "structure": {"cell": {"a": 6.387, "c": 12.422}, "sites": [["Ag", "2a", 0, 0, 0], ["Ag", "2c", 0, 0.5, 0.25], ["Cd", "2b", 0, 0, 0.5], ["Ge", "2d", 0, 0.5, 0.75], ["Te", "8g", 0.2334, 0.2579, 0.8699]], "relaxed_in": "r²SCAN+rVV10", "starting_structure": "a calculated one, made by putting other elements into a structure from the Materials Project or the Crystallography Open Database and relaxing it with the learned potential PET-OMat"}, "values": {"net_doping_per_cm3": [1e+18, 1e+19, 1e+20, 1e+21], "seebeck_coefficient_microvolt_per_K": {"300 K": [423, 239, 96, 29], "600 K": [536, 345, 169, 59], "900 K": [218, 400, 223, 86]}, "seebeck_coefficient_with_scattering_by_density_of_states_microvolt_per_K": {"300 K": [320, 152, 52, 4], "600 K": [404, 259, 104, 10], "900 K": [-273, 253, 146, 20]}, "seebeck_coefficient_by_axis_microvolt_per_K": {"a": {"300 K": [436, 247, 97, 30], "600 K": [539, 348, 170, 59], "900 K": [193, 400, 223, 85]}, "c": {"300 K": [403, 226, 96, 29], "600 K": [530, 340, 168, 59], "900 K": [269, 399, 222, 88]}}, "conductivity_over_relaxation_time_1e18_per_ohm_m_s": {"300 K": [0.064, 0.61, 5.4, 41], "600 K": [0.056, 0.55, 5.2, 39], "900 K": [0.094, 0.51, 4.8, 37]}, "conductivity_over_relaxation_time_by_axis_1e18_per_ohm_m_s": {"a": {"300 K": [0.059, 0.58, 5.4, 40], "600 K": [0.054, 0.53, 5.1, 39], "900 K": [0.095, 0.5, 4.7, 36]}, "c": {"300 K": [0.075, 0.67, 5.6, 41], "600 K": [0.059, 0.58, 5.3, 40], "900 K": [0.093, 0.52, 4.9, 38]}}, "undoped_seebeck_coefficient_microvolt_per_K": {"600 K": -290, "900 K": -135}, "undoped_seebeck_coefficient_with_scattering_by_density_of_states_microvolt_per_K": {"600 K": -507, "900 K": -329}, "undoped_seebeck_coefficient_by_axis_microvolt_per_K": {"a": {"600 K": -308, "900 K": -166}, "c": {"600 K": -255, "900 K": -66}}, "undoped_conductivity_over_relaxation_time_1e18_per_ohm_m_s": {"600 K": 0.0065, "900 K": 0.091}, "undoped_conductivity_over_relaxation_time_by_axis_1e18_per_ohm_m_s": {"a": {"600 K": 0.0065, "900 K": 0.095}, "c": {"600 K": 0.0064, "900 K": 0.085}}, "undoped_carriers_of_each_sign_per_cm3": {"600 K": 2.9e+16, "900 K": 6.2e+17}, "fermi_level_below_the_valence_band_top_eV": {"300 K": [-0.05, 0.01, 0.12, 0.4], "600 K": [-0.18, -0.06, 0.09, 0.39], "900 K": [-0.31, -0.15, 0.05, 0.37]}, "conductivity_mass_in_electron_masses": {"300 K": [0.44, 0.46, 0.52, 0.69], "600 K": [0.51, 0.51, 0.55, 0.72], "900 K": [0.56, 0.56, 0.59, 0.76]}, "seebeck_mass_in_electron_masses": {"300 K": [0.58, 0.62, 0.74, 0.98], "600 K": [0.72, 0.73, 0.79, 1.0], "900 K": [0.8, 0.8, 0.84, 1.0]}, "highest_power_factor_over_relaxation_time_1e10_W_per_m_K2_s": {"300 K": 5.1, "600 K": 16, "900 K": 30}, "doping_at_that_power_factor_per_cm3": {"300 K": 7e+19, "600 K": 2e+20, "900 K": 4e+20}, "seebeck_coefficient_at_that_power_factor_microvolt_per_K": {"300 K": 114, "600 K": 117, "900 K": 127}, "gap_of_these_bands_eV": 0.61}, "ground_state": {"method": "r²SCAN+rVV10", "program": "dft", "energy_above_hull_meV_per_atom": 6, "magnetic_order": "none"}, "notes_on_the_results": {"notes": ["The bands are r²SCAN's, corrected by a fit to HSE06's own levels at 35 k-points. Near the edges the fit misses a point that is left out of it by about 5 meV, on average.", "The bands have a gap of 0.61 eV, against a gap of 0.19 eV in r²SCAN with spin–orbit coupling. HSE06 was made self-consistent on a thin k-mesh, which can widen a narrow gap by about 0.05 eV.", "Within 0.3 eV of their top, the valence bands have maxima at Γ (one valley).", "The undoped crystal's own electrons and holes change the coefficient by 10 μV/K or more up to 10¹⁸ per cm³ at 900 K, and the second set's often at heavier doping and lower temperature too. Those values hang on the gap, and on giving electrons and holes the same relaxation time.", "The undoped values hang on the gap, and the coefficient above all on the assumption that electrons and holes have the same relaxation time. At 600 K they hold only for a perfect crystal, since a real one's defects can outnumber so few carriers. At 300 K the gap is too wide for the sums to give them."]}, "run_times": {"this_property": ["r²SCAN single point, 2 runs (8 atoms): 9 s (36 k-points) and 17 s (144 k-points) on 4 vCPUs (AMD EPYC).", "r²SCAN single point with band energies, 3 runs (8 atoms, 5×5×5 k-mesh): from 14 s (bands at 3 k-points) to 35 s (bands at 80 k-points) on 4 vCPUs (AMD EPYC), summing to 65 s.", "r²SCAN+SOC single point with band energies, 7 runs (8 atoms, 75 k-points): from 12 s (bands at 5 k-points) to 36 s (bands at 107 k-points) on 16 vCPUs (AMD EPYC), summing to 2.4 min.", "Gaussian-process model of a hybrid's correction to the bands, 3 runs: 2 s each on 4 vCPUs (AMD EPYC), summing to 6 s.", "HSE06+SOC single point with band energies, 2 runs (8 atoms, 16 k-points, light settings): 2.4 min (bands at 12 k-points) and 3.0 min (bands at 18 k-points) on 16 vCPUs (AMD EPYC).", "BoltzTraP2, band interpolation and Boltzmann transport (8 atoms, 8 bands, 218 irreducible k-points): 9 s on 4 vCPUs (AMD EPYC).", "BoltzTraP2, band interpolation and search for valleys (8 atoms, 8 bands, 218 irreducible k-points): 10 s on 4 vCPUs (AMD EPYC).", "Together these used 2.2 vCPU-hours."]}}